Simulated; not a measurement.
{"formula": "VNi4Pt4", "space_group": "I4/mmm", "property": "relaxed structure and formation energy", "method": {"name": "r²SCAN", "program": "dft", "known_error": "On magnetic metals in our tests, it missed measured formation enthalpies by 0.08 eV per atom and volumes by 2% on average. Its competing phases and elements may have used any of our builds. Put on one zero, their energies agreed within 0.13 meV per atom in nine of ten, but about one magnetic run in fifty ended in another state."}, "notes": ["A learned potential took the relaxation's first steps, and DFT finished it. No distortion of lower symmetry was looked for, except any that an order of spins or orbitals brings, so the crystal may be unstable against one.", "The values with spin–orbit coupling rest on a further run, with no atom moved and the spins started along c. All the others leave it out.", "The hull is built from a list of measured and predicted phases of these elements, in the same method. Most of those were relaxed by a learned potential and then loosely by DFT, which in a few left the potential's cell as it was.", "In our tests the cohesive energies of 22 transition metals missed by 0.4 eV per atom on average, and a compound carries its elements' errors in proportion.", "The states at the Fermi level are averaged over about 0.1 eV.", "The formation energy is relative to bcc V, ferromagnetic fcc Ni and fcc Pt.", "Our list of phases has no other structure of this formula, so none was compared.", "r²SCAN can give a metal moments that are too large, or that the real one lacks, and can choose the wrong order."], "structure": {"cell": {"a": 7.867, "c": 3.765}, "sites": [["V", "2a", 0, 0, 0], ["Ni", "8h", 0.341, 0.341, 0], ["Pt", "8i", 0.3183, 0, 0]], "relaxed_in": "r²SCAN", "before_relaxation": {"source": "a calculated one, made by putting other elements into a structure from the Materials Project or the Crystallography Open Database and relaxing it with the learned potential PET-OMat", "space_group": "I4/mmm", "cell": {"a": 7.966, "c": 3.735}, "sites": [["V", "2a", 0, 0, 0], ["Ni", "8h", 0.34, 0.34, 0], ["Pt", "8i", 0.3196, 0, 0]]}}, "values": {"formation_energy_eV_per_atom": -0.285, "energy_above_hull_meV_per_atom": 5, "cohesive_energy_eV_per_atom": 5.4, "band_gap_eV": 0.0, "states_at_fermi_level_per_eV_per_atom": 0.72, "unenhanced_sommerfeld_coefficient_mJ_per_K2_per_mol_of_atoms": 1.7, "density_g_per_cm3": 15.2, "volume_Å3_per_atom": 12.94, "magnetic_order": "ferrimagnetic", "kind_of_order_is_decided_in_this_method": true, "net_moment_μB_per_formula_unit": 2.49, "formation_energy_with_spin_orbit_eV_per_atom": -0.277, "band_gap_with_spin_orbit_eV": 0.0, "states_at_fermi_level_with_spin_orbit_per_eV_per_atom": 0.78, "dimensions_of_bonding": 3, "is_polar": false, "nearest_neighbours_Å": {"Ni–Ni": 2.5, "V–Pt": 2.5}, "neighbours": {"V": "4 Pt at 2.50 Å and 8 Ni at 2.58 Å [cuboctahedron]", "Ni": "4 Ni (2 at 2.50 and 2 at 2.76 Å), 2 V at 2.58 Å and 6 Pt (4 at 2.58 and 2 at 2.69 Å) [cuboctahedron]", "Pt": "1 V at 2.50 Å, 6 Ni (4 at 2.58 and 2 at 2.69 Å) and 5 Pt (4 at 2.76 and 1 at 2.86 Å) [cuboctahedron]"}, "shortest_distances_of_other_pairs_Å": {"V–V": 3.76}, "lowest_mixture_of_other_formulas": [{"formula": "VNi5Pt6", "space_group": "Cmmm", "share_of_atoms": 0.5, "formation_energy_eV_per_atom": -0.263, "structure_is_from": "Alexandria"}, {"formula": "VNiPt2", "space_group": "Pmmn", "share_of_atoms": 0.278, "formation_energy_eV_per_atom": -0.498, "structure_is_from": "Alexandria"}, {"formula": "Ni3Pt", "space_group": "Pm-3m", "share_of_atoms": 0.222, "formation_energy_eV_per_atom": -0.09, "structure_is_from": "the Materials Project"}], "energy_above_that_mixture_meV_per_atom": 5}, "run_times": {"relaxation_and_ground_state": ["The learned potential PET-OMat, first guess at the structure, which DFT may not use (9 atoms): 7 s on 4 vCPUs (AMD EPYC).", "r²SCAN single point (9 atoms, 81 k-points, spin-polarised): 28 s on 4 vCPUs (AMD EPYC).", "r²SCAN relaxation (9 atoms, 320 k-points, spin-polarised, 6 steps): 11 s on 16 vCPUs (AMD EPYC).", "r²SCAN single point, 8 runs (9 atoms, light settings): from 10 s (375 k-points) to 46 s (375 k-points, spin-polarised) on 4 vCPUs (AMD EPYC), summing to 3.7 min.", "r²SCAN single point, 7 runs (spin-polarised): from 8 s to 26 s (both of those: 18 atoms, 192 k-points, light settings) on 16 vCPUs (AMD EPYC), summing to 1.9 min.", "r²SCAN single point with band energies (9 atoms, 1,029 k-points, bands at 229 k-points, spin-polarised): 22 s on 16 vCPUs (AMD EPYC).", "r²SCAN single point with density of states (9 atoms, 192 k-points, 1,536-point k-mesh for the density of states, spin-polarised): 12 s on 16 vCPUs (AMD EPYC).", "r²SCAN+SOC single point with density of states (9 atoms, 192 k-points, 1,536-point k-mesh for the density of states): 34 s on 16 vCPUs (AMD EPYC).", "Together these used 68 vCPU-minutes."]}}